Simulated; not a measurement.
{"formula": "PdNpCl6", "space_group": "C2/m", "property": "magnetic ground state among collinear orders", "method": {"name": "r²SCAN+rVV10", "program": "dft", "known_error": "On compounds of Ce, Yb and the actinides in our tests, it told rightly whether a magnet has a net moment or is an antiferromagnet in 29 of 41, and gave moments to 30 of 43 that have no magnetic order."}, "notes": ["The moments are spins alone, and a site's is that within a sphere whose radius is about 0.4 of its atom's shortest bond.", "A label such as Cl1 counts that element's sites, in the structure's order.", "The values with spin–orbit coupling rest on a further run, with no atom moved and the spins started along c. All the others leave it out. A small change in an actinide's spin doesn't show that the coupling matters little.", "A partly filled 5f shell has several states in r²SCAN, and a calculation can end in one that is up to 0.1 eV per atom above the lowest, with another gap and another ranking of the magnetic orders.", "The moments on neptunium are the spins alone, without the orbital moment, which opposes the spin and is usually as large or larger. The real moments on neptunium, and their order, may be quite different, or they may vanish.", "r²SCAN puts the filled 5f levels of neptunium too high and the empty ones too low, so the real gap may be much wider than r²SCAN's, as it was by 1.5 to 2 eV in our tests of three dioxides."], "caution": "Some of these results are doubtful; see the notes after them.", "structure": {"cell": {"a": 6.648, "b": 10.507, "c": 7.267, "beta": 122.39}, "sites": [["Pd", "2a", 0, 0, 0], ["Np", "2c", 0, 0, 0.5], ["Cl", "4i", 0.4477, 0, 0.7268], ["Cl", "8j", 0.011, 0.1631, 0.224]], "relaxed_in": "r²SCAN+rVV10", "starting_structure": "a calculated one from the Alexandria database"}, "values": {"magnetic_order": "antiferromagnetic", "kind_of_order_is_decided_in_this_method": true, "net_moment_μB_per_formula_unit": 0.0, "site_moments_μB": {"Np": [2.83, -2.83], "Cl1": [0.04, -0.04]}, "with_spin_orbit": {"sizes_of_spin_moments_μB": {"Np": 2.68}}, "without_it_on_the_same_k_points": {"sizes_of_spin_moments_μB": {"Np": 2.83}}, "list_of_orders": [{"order": "the ground state's order (spins opposed in none of the Np–Np pairs at 6.22 Å and all at 6.73 Å)", "energy_meV_per_magnetic_atom": -2.0}, {"order": "spins opposed in half of the Np–Np pairs at 6.22 Å and none at 6.73 Å", "energy_meV_per_magnetic_atom": -1.8}, {"order": "spins opposed in all of the Np–Np pairs at 6.22 Å and all at 6.73 Å", "energy_meV_per_magnetic_atom": -1.8}, {"order": "spins opposed in half of the Np–Np pairs at 6.22 Å and all at 6.73 Å", "energy_meV_per_magnetic_atom": -0.2}, {"order": "parallel spins", "energy_meV_per_magnetic_atom": 0}]}, "ground_state": {"method": "r²SCAN+rVV10", "program": "dft", "energy_above_hull_meV_per_atom": 38}, "notes_on_the_results": {"notes": ["By their coarse meshes of k-points, the list's energies can be several meV off.", "Spins are parallel out to 6.65 Å, and opposed in all of the Np–Np pairs at 6.73 Å and in all at 7.27 Å. The spins form alternating (001) layers, 6.1 Å apart. With its spins parallel, the net moment is 3.00 μB per formula unit, which counts the spin outside the spheres too.", "This is the lowest state found from 11 collinear starts. The list's distances and energies, per Np, are from rougher runs with fewer k-points, on the structure relaxed from parallel spins. With the full k-points, and relaxed only where that promised a gain, this state lies 1.6 meV per Np below parallel spins. Relaxing this order promised next to no gain, so its structure is the one to which the parallel start relaxed. The list leaves out further states, from −0.1 up."]}}